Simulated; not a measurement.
{"formula": "Ca3N2", "space_group": "R-3c", "property": "Bader charges", "method": {"name": "r²SCAN, with Bader's analysis of the density", "program": "our DFT code", "known_error": "In our tests on over 100 crystals, our DFT code's and VASP's mean charges of an element differed by 0.01 e in the median, and by about 0.3 e at most, in perchlorates, where our DFT code's match a calculation with all the electrons."}, "notes": ["A Bader charge is not an oxidation state: in a salt it's usually smaller, and in an alloy it also counts how the atoms share the space.", "Our own script averages the atoms' charges, and gives any maximum of the density on a bond between two like atoms of a non-metal or metalloid to those atoms.", "The remaining notes are on the crystal's structure and ground state.", "A real form can lie above another if it is made at high pressure or temperature. DFT can also misrank two forms, as r²SCAN puts rutile above anatase, and hcp Co above bcc.", "The gap in r²SCAN is typically 20 to 30% too narrow, by our tests."], "caution": "The crystal's structure or ground state is in some doubt; see the notes after the results.", "values": {"mean_charges_e": {"Ca": 1.38, "N": -2.07}, "mean_basin_volumes_Å3": {"Ca": 14.4, "N": 23.7}}, "structure": {"cell": {"a": 6.162, "c": 16.507}, "sites": [["Ca", "18e", 0.2991, 0, 0.25], ["N", "12c", 0, 0, 0.1461]], "relaxed_in": "r²SCAN", "starting_structure": "a calculated one from the Materials Project"}, "ground_state": {"method": "r²SCAN", "program": "our DFT code", "energy_above_hull_meV_per_atom": 17, "magnetic_order": "none"}, "notes_on_the_results": {"notes": ["The remaining notes are on the crystal's structure and ground state.", "The crystal lies 17 meV per atom above another structure of this formula, one from the Materials Project in space group Ia-3."]}, "run_times": {"this_property": ["Our DFT code, r²SCAN single point with Bader charges (10 atoms, 6×6×6 k-mesh): 8 s on 4 vCPUs (AMD EPYC)."]}}